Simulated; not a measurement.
{"formula": "AgInGe2O6", "space_group": "C2/c", "property": "effective masses", "method": {"name": "r²SCAN without spin–orbit coupling or phonons, as the bare bands' conductivity masses, averaged over each edge's carriers at 300 K", "program": "The DFT code and BoltzTraP2 26.3.1"}, "notes": ["A carrier's mass is the harmonic mean over directions.", "The distance to the next band is the least at one k-point, among the states within 0.1 eV of the edge.", "Spin–orbit coupling on its heavy atoms can change the masses markedly.", "Coordinates of k are in the reciprocal axes of the conventional cell.", "The remaining notes are on the crystal's structure and ground state.", "r²SCAN puts Cu's and Ag's filled d levels too high, so such a compound's gap is typically 0.8 to 1.5 eV too narrow, and can close."], "caution": "Some of these results are doubtful; see the notes after them.", "structure": {"cell": {"a": 10.137, "b": 10.049, "c": 5.18, "beta": 98.53}, "sites": [["Ag", "4e", 0, 0.0763, 0.25], ["In", "4e", 0, 0.7227, 0.25], ["Ge", "8f", 0.1988, 0.4085, 0.279], ["O", "8f", 0.109, 0.2827, 0.115], ["O", "8f", 0.1317, 0.119, 0.6652], ["O", "8f", 0.1484, 0.4395, 0.5965]], "relaxed_in": "r²SCAN", "starting_structure": "a calculated one from the Alexandria database"}, "values": {"electron_mass_mₑ": 0.3, "electron_masses_by_direction_mₑ": {"at 22° from the normal to the ab plane": 0.26, "at 3° from [10−1]": 0.31, "along b": 0.32}, "electron_density_of_states_mass_mₑ": 0.29, "effective_density_of_conduction_states_at_300_K_per_cm3": 3.9e+18, "conduction_bottom_at": "Γ", "distance_to_the_next_conduction_band_eV": 3.18, "hole_mass_mₑ": 9.5, "hole_masses_by_direction_mₑ": {"at 19° from [101]": 6.8, "along b": 10, "at 17° from [10−1]": 14}, "hole_density_of_states_mass_mₑ": 12, "effective_density_of_valence_states_at_300_K_per_cm3": 1e+21, "valence_top_at": "zone-boundary point k = (0, 1, 0)", "distance_to_the_next_valence_band_eV": 0.05}, "ground_state": {"method": "r²SCAN", "program": "dft", "energy_above_hull_meV_per_atom": 90, "magnetic_order": "none"}, "notes_on_the_results": {"notes": ["The gap of these bands, 0.61 eV, is well under HSE06's with spin–orbit coupling, 1.74, so a light band's mass is probably too light."], "on_the_method": {"known_error": "We have no test on bands as narrow as its holes', whose masses depend strongly on the functional, and whose real carriers often hop as small polarons."}}, "run_times": {"this_property": ["r²SCAN single point with band energies, 6 runs (20 atoms, 90 k-points): from 10 s (bands at 60 k-points) to 31 s (bands at 320 k-points) on 16 vCPUs (AMD EPYC), summing to 2.0 min.", "r²SCAN single point with band energies (20 atoms, 90 k-points, bands at 1 k-point): 15 s on 4 vCPUs (AMD EPYC).", "BoltzTraP2, band interpolation and Boltzmann transport (20 atoms, 5 bands, 613 irreducible k-points): 26 s on 4 vCPUs (AMD EPYC).", "Together these used 34 vCPU-minutes."]}}